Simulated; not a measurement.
{"material": "amorphous Al₇₄Sr₂₆ oxide", "family": "amorphous high-κ oxides", "design": {"base": "Al", "second": "Sr", "second_percent": 26, "third": null, "third_percent": 0, "fourth": null, "fourth_percent": 0, "nitrogen": 0}, "nominal_atomic_percent": {"Al": 31.22, "O": 57.81, "Sr": 10.97}, "method": "One cell of this glass, which learned potentials quenched from the melt and DFT then relaxed. One cell's values scatter about the glass's. Springs kept the hot anions from pairing. So fast a quench leaves more disorder than a real glass has, and the composition may really crystallise or unmix. VASP then calculated the cells in r²SCAN+rVV10 at one k-point, without spin. A cell counts as relaxed if no force is over 0.15 eV/Å. A learned potential proposes how the ions follow a strain or a field, and directions in which it slides are pinned. That can leave one cell's modulus a fifth too high. The moduli are Voigt's averages, an upper bound. Neighbours are counted within 1.32 times the cation's usual distance to its three nearest anions, and their means are over the cations. The mean bond length averages each kind of bond's median. The formation energy is from the elements' crystals and molecules, whose runs had their own cutoff and k-meshes, with no correction. The electrons' responses are plain r²SCAN's. The spectrum is of independent electrons on a finer mesh, with the empty bands raised by HSE06's shift. Tauc's line is fitted where α is 30,000 to 200,000 per cm, and no gap is given where it ends well below the cells' lowest transitions. The index is at 633 nm, from ε∞ in a finite field, with that spectrum's dispersion.", "check_against_measurements": {"summary": "Against measurements on dense films and bulk glasses of oxides and oxynitrides, this method's mean error, and its root-mean-square error in a change, were: density 1% low and 5% (45 cases); Young's modulus 18% low and 21% (29 cases); index 1% high and 3% (34 cases); dielectric constant κ 3% low and 37% (76 cases); Tauc gap 13% low and 23% (31 cases, and 1 with no value). Over amorphous materials of all sorts, they were 1% high and 2% for 50 bond lengths, and 1% high and 13% for 53 coordination numbers. No formation energy or thermal conductivity was compared.", "properties": {"density": {"bar": "met", "least_change_taken_as_resolved": "12%"}, "Young's modulus": {"bar": "missed, with an error in a change of 21% (23% among films), against a bar of 11% and 64% for predicting no change", "least_change_taken_as_resolved": "26%"}, "refractive index": {"bar": "missed, with an error in a change of 4.1% among films, against a bar of 3.5% and 19% for predicting no change", "least_change_taken_as_resolved": "7%"}, "dielectric constant κ": {"bar": "missed, with an error in a change of 37% (45% among films), against a bar of 15% and 90% for predicting no change", "least_change_taken_as_resolved": "57%"}, "Tauc gap": {"bar": "missed, with an error in a change of 23%, against a bar of 9% and 39% for predicting no change", "least_change_taken_as_resolved": "26%"}, "mean bond length": {"bar": "missed, with an error in a change of 2.7% among films, against a bar of 2% and 22% for predicting no change", "least_change_taken_as_resolved": "4%"}, "mean coordination number": {"bar": "missed, with an error in a change of 13% (15% among films), against a bar of 10% and 69% for predicting no change", "least_change_taken_as_resolved": "17%"}}}, "atoms_in_the_cell": {"Al": 30, "O": 56, "Sr": 11}, "density_g_per_cm3": 3.53, "youngs_modulus_gpa": 91.605, "mean_coordination": 5.146, "mean_bond_length_angstrom": 2.113, "formation_energy_ev_per_atom": -3.246, "bulk_modulus_gpa": 76.606, "shear_modulus_gpa": 35.214, "failures": [], "structure_from_the_learned_potential": {"cubic_cell_side_angstrom": 10.801, "positions_angstrom": {"Al": [[0.313, 8.071, 3.501], [9.871, 2.669, 5.29], [3.538, 6.412, 9.76], [2.398, 5.293, 7.962], [8.923, 9.866, 0.631], [3.696, 10.757, 9.081], [1.23, 6.152, 0.657], [10.756, 0.369, 2.963], [4.157, 3.905, 5.187], [8.049, 9.452, 3.399], [5.826, 5.998, 0.299], [2.534, 2.285, 7.214], [8.149, 2.624, 7.883], [5.748, 9.566, 0.677], [3.962, 7.596, 1.738], [7.153, 7.193, 2.273], [9.402, 7.398, 10.769], [1.224, 5.166, 5.554], [8.348, 8.162, 7.885], [7.186, 3.922, 1.023], [2.591, 8.839, 7.896], [3.355, 4.987, 2.287], [4.451, 2.38, 2.328], [7.772, 0.156, 9.326], [0.437, 7.507, 6.369], [5.002, 10.12, 3.217], [9.513, 2.421, 0.02], [7.471, 4.473, 5.415], [8.258, 7.491, 5.235], [1.553, 2.772, 1.127]], "O": [[0.185, 3.976, 4.896], [8.881, 3.088, 9.377], [4.647, 9.437, 4.746], [3.999, 9.88, 7.553], [7.307, 9.815, 10.603], [9.557, 7.88, 6.61], [9.44, 1.963, 6.872], [2.158, 9.84, 9.326], [7.043, 7.899, 3.851], [7.065, 7.759, 6.667], [7.109, 5.527, 1.81], [4.311, 5.246, 0.825], [3.648, 6.548, 3.078], [0.73, 7.313, 2.018], [0.842, 5.999, 7.118], [0.896, 1.276, 1.848], [8.725, 3.15, 1.404], [9.443, 8.421, 4.085], [8.329, 3.226, 4.545], [6.546, 10.035, 2.311], [9.202, 10.49, 2.277], [0.746, 6.827, 4.742], [1.661, 4.604, 1.717], [5.221, 6.998, 9.794], [7.729, 4.122, 7.119], [8.366, 9.906, 8.049], [4.819, 10.578, 10.378], [3.043, 7.166, 8.1], [3.259, 2.449, 1.061], [1.625, 3.719, 7.608], [6.635, 4.608, 10.302], [7.765, 10.5, 4.765], [2.975, 5.156, 5.699], [6.002, 2.755, 1.57], [1.806, 5.628, 9.775], [10.266, 5.922, 0.301], [1.364, 1.063, 6.709], [5.714, 4.74, 5.377], [9.133, 0.692, 10.456], [3.165, 1.59, 8.746], [3.999, 4.889, 8.649], [8.41, 5.825, 4.835], [0.412, 2.813, 10.594], [5.736, 7.652, 1.294], [4.649, 1.01, 3.35], [2.791, 7.331, 0.439], [10.23, 1.296, 4.284], [4.045, 9.356, 1.911], [8.553, 7.093, 9.233], [1.361, 8.931, 6.638], [10.22, 8.975, 10.655], [6.949, 1.399, 8.408], [0.922, 9.756, 3.474], [3.926, 3.727, 3.396], [8.438, 7.999, 1.394], [3.781, 2.404, 5.981]], "Sr": [[10.373, 4.846, 8.898], [9.844, 4.993, 2.907], [4.719, 2.964, 9.97], [1.679, 9.522, 0.873], [6.152, 10.358, 6.519], [6.229, 5.721, 8.07], [2.71, 0.1, 5.072], [9.97, 10.469, 6.057], [7.548, 1.547, 3.129], [4.635, 7.113, 5.241], [0.542, 0.945, 8.892]]}}, "structure_relaxed_by_dft": {"cubic_cell_side_angstrom": 10.788, "positions_angstrom": {"Al": [[0.318, 8.06, 3.493], [9.864, 2.668, 5.287], [3.53, 6.395, 9.758], [2.386, 5.284, 7.959], [8.91, 9.845, 0.631], [3.692, 10.743, 9.068], [1.218, 6.141, 0.653], [10.746, 0.373, 2.951], [4.156, 3.904, 5.18], [8.05, 9.438, 3.39], [5.818, 5.998, 0.304], [2.525, 2.282, 7.201], [8.132, 2.623, 7.878], [5.738, 9.55, 0.672], [3.953, 7.587, 1.732], [7.147, 7.181, 2.278], [9.385, 7.381, 10.753], [1.224, 5.165, 5.539], [8.335, 8.155, 7.873], [7.189, 3.92, 1.019], [2.588, 8.821, 7.888], [3.348, 4.986, 2.295], [4.454, 2.377, 2.321], [7.761, 0.158, 9.32], [0.432, 7.496, 6.36], [5.003, 10.107, 3.209], [9.508, 2.411, 0.031], [7.467, 4.473, 5.411], [8.252, 7.486, 5.228], [1.555, 2.775, 1.118]], "O": [[0.189, 3.972, 4.878], [8.855, 3.073, 9.38], [4.639, 9.424, 4.736], [3.996, 9.86, 7.546], [7.296, 9.795, 10.587], [9.542, 7.874, 6.597], [9.428, 1.966, 6.87], [2.152, 9.829, 9.312], [7.038, 7.897, 3.851], [7.054, 7.753, 6.653], [7.101, 5.515, 1.819], [4.296, 5.259, 0.829], [3.635, 6.55, 3.081], [0.721, 7.298, 2.01], [0.836, 5.987, 7.106], [0.9, 1.273, 1.83], [8.724, 3.146, 1.414], [9.439, 8.405, 4.074], [8.317, 3.216, 4.551], [6.547, 10.017, 2.304], [9.199, 10.474, 2.275], [0.751, 6.82, 4.734], [1.658, 4.595, 1.717], [5.21, 7.003, 9.789], [7.73, 4.13, 7.118], [8.35, 9.899, 8.035], [4.812, 10.576, 10.369], [3.03, 7.147, 8.093], [3.26, 2.453, 1.057], [1.615, 3.708, 7.609], [6.623, 4.612, 10.294], [7.765, 10.482, 4.762], [2.974, 5.148, 5.694], [6.004, 2.749, 1.563], [1.793, 5.62, 9.764], [10.241, 5.902, 0.3], [1.357, 1.06, 6.7], [5.71, 4.736, 5.381], [9.122, 0.685, 10.455], [3.161, 1.586, 8.728], [3.992, 4.881, 8.651], [8.405, 5.82, 4.825], [0.414, 2.815, 10.576], [5.73, 7.637, 1.302], [4.654, 1.011, 3.349], [2.777, 7.329, 0.435], [10.225, 1.297, 4.277], [4.047, 9.349, 1.9], [8.538, 7.077, 9.216], [1.363, 8.919, 6.625], [10.207, 8.957, 10.629], [6.928, 1.401, 8.403], [0.925, 9.745, 3.46], [3.932, 3.724, 3.39], [8.43, 7.991, 1.396], [3.78, 2.404, 5.977]], "Sr": [[10.34, 4.834, 8.877], [9.828, 4.997, 2.896], [4.73, 2.949, 9.944], [1.672, 9.516, 0.867], [6.148, 10.347, 6.509], [6.219, 5.727, 8.068], [2.7, 0.088, 5.062], [9.955, 10.459, 6.053], [7.552, 1.541, 3.123], [4.628, 7.115, 5.243], [0.54, 0.942, 8.887]]}}, "run_times": ["melt and quench on the learned potential PET-MAD-S 1.6 (with VASP's single points, to correct its pressure), 6 runs (97 to 102 atoms): 4,958 to 7,842 s each on 4 vCPUs (AMD EPYC, Intel Xeon).", "r²SCAN+rVV10 relaxation in VASP, 6 runs (97 to 102 atoms): 307 to 474 s each on 16 vCPUs (AMD EPYC).", "r²SCAN response to a field in VASP, 4 runs (97 to 102 atoms): 677 to 1,333 s each on 16 vCPUs (AMD EPYC, Intel Xeon).", "r²SCAN+rVV10 force constants in VASP, 4 runs (97 to 102 atoms): 432 to 881 s each on 16 vCPUs (AMD EPYC, Intel Xeon).", "r²SCAN+rVV10 elastic constants in VASP, 6 runs (97 to 102 atoms): 624 to 979 s each on 16 vCPUs (AMD EPYC, Intel Xeon).", "HSE06 levels in VASP, 4 runs (97 to 102 atoms): 143 to 194 s each on 16 vCPUs (AMD EPYC).", "r²SCAN optical spectrum in VASP, 4 runs (97 to 102 atoms): 350 to 749 s each on 16 vCPUs (AMD EPYC, Intel Xeon)."]}